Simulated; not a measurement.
{"formula": "CsSb", "space_group": "P2_1/c", "property": "refractive index and optical absorption", "method": {"name": "r²SCAN+rVV10 by independent particles, moved to HSE06's gap, without excitons, local fields, phonons or spin–orbit coupling", "program": "dft", "known_error": "In our tests on 54 crystals with direct gaps over 1.2 eV, it missed the refractive index measured below the gap by 3% on average, while Abbe numbers were about a quarter too high, and absorption near the edge was often only half the measured."}, "notes": ["If p, d or f levels of Sb form a band edge, spin–orbit coupling mixes them, which can brighten a weak or forbidden transition, though not one that parity forbids, and can shrink the spread between polarisations.", "The onsets share the error of HSE06's gap. In our tests on 150 semiconductors to which it gave 1 to 4 eV, HSE06 missed the measured gap by 0.3 eV on average, and was up to about 1 eV too narrow in ionic ones.", "The remaining notes are on the crystal's structure and ground state.", "Without spin–orbit coupling, a narrow gap in r²SCAN+rVV10 of a compound of Sb, Te, Hg or Tl can be too wide as well as too narrow."], "structure": {"cell": {"a": 15.147, "b": 7.346, "c": 14.289, "beta": 114.04}, "sites": [["Cs", "4e", 0.1082, 0.1946, 0.4765], ["Cs", "4e", 0.1607, 0.5848, 0.6816], ["Cs", "4e", 0.3462, 0.6307, 0.0397], ["Cs", "4e", 0.3756, 0.137, 0.8675], ["Sb", "4e", 0.0697, 0.6975, 0.3688], ["Sb", "4e", 0.0939, 0.0725, 0.7344], ["Sb", "4e", 0.4038, 0.1114, 0.1501], ["Sb", "4e", 0.4346, 0.6548, 0.8085]], "relaxed_in": "r²SCAN+rVV10", "starting_structure": "a measured one from the Crystallography Open Database"}, "values": {"refractive_index_at_long_wavelengths": 2.77, "electronic_permittivity": 7.66, "refractive_index_at_589_nm": 3.26, "refractive_index_at_589_nm_by_polarisation": {"nearly perpendicular to the bc plane": 2.98, "at 6° from c": 3.08, "along b": 3.69}, "birefringence_at_long_wavelengths": 0.58, "birefringence_at_589_nm": 0.702, "abbe_number": null, "onset_of_direct_absorption_at_1_per_μm_eV": 1.18, "onset_above_band_gap_eV": 0.11, "onset_of_direct_absorption_at_10_per_μm_eV": 1.95, "direct_absorption_at_589_nm_per_μm": 13, "efficiency_of_an_ideal_solar_cell_0.5_μm_thick_by_direct_absorption_percent": 29.6}, "ground_state": {"method": "r²SCAN+rVV10", "program": "dft", "energy_above_hull_meV_per_atom": 0, "magnetic_order": "none"}, "notes_on_the_results": {"notes": ["Every transition is moved up by 0.30 eV, which makes the least direct gap 1.06 eV, as in HSE06. That is also its band gap.", "The transition across r²SCAN+rVV10's least direct gap, at Γ, is weak: its Kane energy 2|p|²/m is 0.05 eV, as a mean over polarisations. The first transition at that point whose mean Kane energy is 1 eV or more lies 1.24 eV higher.", "Some polarisation reaches 1 per μm at 1.14 eV, and at 1.72 eV all of them do, a spread of 0.58 eV. The first polarisation lies along b and the last at 10° from c, 90° apart.", "Up to 8 eV, the mean ε₂, smoothed by 0.1 eV, has peaks of 8.7 at 2.6 eV, 8.5 at 3.8 eV and 8.6 at 4.8 eV.", "Light of 589 nm lies above the direct gap, so the index there is the real part of a complex one, which we haven't tested and which can change fast with the wavelength. The mean index doesn't rise from 656 nm to 486, where it is 3.19 and 3.14, so it has no Abbe number.", "Sunlight (AM1.5G) offers 45.2 mA/cm² above the band gap of 1.06 eV, of which a film 500 nm thick on a mirror, with no reflection at its front, absorbs 41.9. With only the radiative loss of a perfect absorber with that gap, a film's efficiency would be 29.6%."]}, "run_times": {"this_property": ["HSE06 single point with band energies (32 atoms, 4 k-points, bands at 3 k-points): 47 s on 32 vCPUs (Intel Xeon).", "r²SCAN+rVV10 single point with independent-particle optics (32 atoms, 32 k-points, 16-point k-mesh for the optics, 428 bands, k·p interpolation between the k-points): 2.4 min on 16 vCPUs (Intel Xeon).", "r²SCAN+rVV10 single point with independent-particle optics (32 atoms, 32 k-points, 1 k-point for the optics, 59 empty bands): 95 s on 16 vCPUs (Intel Xeon).", "Together these used 89 vCPU-minutes."]}}